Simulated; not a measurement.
{"formula": "KLuP2O7", "space_group": "P2_1/c", "property": "elastic stiffness", "method": {"name": "r²SCAN, from the stresses under strains of about 1% with the atoms relaxed, at 0 K", "program": "dft", "known_error": "In our tests of r²SCAN on semiconductors and insulators without moments, the bulk modulus was typically 6% from the measured one (167 crystals), and the shear modulus 4%, mostly too high (57)."}, "notes": ["The constants are the independent ones, in Voigt's notation, with x along a and y in the plane of a and b.", "The first three moduli are a polycrystal's, as Hill's means of Reuss's and Voigt's bounds, and they give the sound speeds and the Debye temperature. The hydrostatic bulk modulus is a single crystal's, in the limit of zero pressure. The minimum conductivity is Cahill's estimate of what vibrations alone would carry in the same solid fully disordered, at high temperature, and isn't the crystal's.", "An elastically stable crystal can still have unstable vibrations.", "The remaining notes are on the crystal's structure and ground state.", "The gap in r²SCAN is typically 20 to 30% too narrow, by our tests."], "caution": "Some of these results are doubtful; see the notes after them.", "structure": {"cell": {"a": 7.559, "b": 10.808, "c": 8.566, "beta": 107.11}, "sites": [["K", "4e", 0.1727, 0.179, 0.0682], ["Lu", "4e", 0.2329, 0.5961, 0.2538], ["P", "4e", 0.1298, 0.6022, 0.815], ["P", "4e", 0.4441, 0.6428, 0.6934], ["O", "4e", 0.0116, -0.0004, 0.2122], ["O", "4e", 0.0708, 0.7294, 0.7404], ["O", "4e", 0.1337, 0.5965, 0.9913], ["O", "4e", 0.3384, 0.5764, 0.8104], ["O", "4e", 0.3306, 0.6141, 0.52], ["O", "4e", 0.3653, 0.0841, 0.7601], ["O", "4e", 0.4584, 0.7205, 0.2371]], "relaxed_in": "r²SCAN", "starting_structure": "a calculated one from the Materials Project"}, "values": {"bulk_modulus_GPa": 37.4, "shear_modulus_GPa": 26.1, "young_modulus_GPa": 63.5, "poisson_ratio": 0.22, "elastically_stable": true, "elastic_constants_GPa": {"C11": 49.1, "C12": 21.6, "C13": 17.7, "C22": 94.3, "C23": 14.9, "C33": 102, "C44": 16.0, "C55": 17.3, "C66": 56.5, "C15": 7.7, "C25": 6.1, "C35": -10.9, "C46": -1.9}, "density_g_per_cm3": 3.85, "hydrostatic_bulk_modulus_GPa": 35.3, "bulk_modulus_bounds_GPa": [35.3, 39.4], "shear_modulus_bounds_GPa": [21.4, 30.7], "universal_anisotropy_index": 2.3, "bulk_over_shear_modulus": 1.43, "young_moduli_along_x_y_z_GPa": [38.0, 83.3, 83.3], "linear_compressibilities_along_x_y_z_per_TPa": [16.7, 6.36, 5.29], "longitudinal_sound_speed_km_per_s": 4.33, "transverse_sound_speed_km_per_s": 2.6, "mean_sound_speed_km_per_s": 2.88, "debye_temperature_K": 346, "minimum_lattice_thermal_conductivity_W_per_m_K": 0.86}, "ground_state": {"method": "r²SCAN", "program": "dft", "energy_above_hull_meV_per_atom": 0, "magnetic_order": "none"}, "notes_on_the_results": {"notes": ["The crystal is so anisotropic that its polycrystal's shear modulus, and what follows from that, is only a rough guide."]}, "run_times": {"this_property": ["r²SCAN relaxation in a fixed cell for the elastic constants, 9 runs (44 atoms, 36 k-points): from 49 s (4 steps) to 2.7 min (7 steps) on 16 vCPUs, summing to 14 min."]}}